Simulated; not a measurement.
{"formula": "Ga2Te5", "space_group": "I4/m", "property": "Seebeck coefficient against doping and temperature", "of": {"carriers": "holes"}, "method": {"name": "Boltzmann equation at a constant relaxation time, on HSE06's bands with spin–orbit coupling, as our own script fitted them to its levels and r²SCAN's", "program": "The DFT code and BoltzTraP2 26.3.1", "known_error": "In our only tests with gaps over 1 eV in r²SCAN, on three oxides and TiCoSb, whose gaps reach 2.2 eV, it fell short of all 14 measured coefficients, typically by a third."}, "notes": ["BoltzTraP2 interpolated the bands from 488 k-points that symmetry leaves distinct, and misses further points near the edges by about 4 meV.", "Each mass is that of one parabolic band with as many holes and the same conductivity or Seebeck coefficient.", "The values without an axis are for grains of all orientations side by side.", "While one sign of carrier conducts, the coefficient depends on how the relaxation time changes with energy, and not on its length. The second set of values has scattering in proportion to the density of states, which in doped crystals missed measurements by more, nearly always falling short, and sometimes had the wrong sign.", "The highest power factor is sought among the dopings of 10¹⁷ to 10²¹ per cm³ that give the coefficient the carriers' own sign, and leave the Fermi level within 0.5 eV of the gap.", "Doping only moves the Fermi level in the static crystal's bands, which is crude at 10²¹ per cm³. Phonon drag and polarons are left out, and whether the crystal can be so doped or so heated isn't calculated.", "The remaining notes are on the crystal's structure and ground state.", "Without spin–orbit coupling, a narrow gap in r²SCAN+rVV10 of a compound of Sb, Te, Hg or Tl can be too wide as well as too narrow."], "caution": "The crystal's structure or ground state is in some doubt; see the notes after the results.", "structure": {"cell": {"a": 8.011, "c": 6.86}, "sites": [["Ga", "4d", 0, 0.5, 0.25], ["Te", "2a", 0, 0, 0], ["Te", "8h", 0.1851, 0.33, 0]], "relaxed_in": "r²SCAN+rVV10", "starting_structure": "a calculated one from the Materials Project"}, "values": {"net_doping_per_cm3": [1e+18, 1e+19, 1e+20, 1e+21], "seebeck_coefficient_microvolt_per_K": {"300 K": [624, 426, 228, 55], "600 K": [684, 486, 288, 97], "900 K": [715, 518, 320, 124]}, "seebeck_coefficient_with_scattering_by_density_of_states_microvolt_per_K": {"300 K": [599, 401, 211, 37], "600 K": [663, 465, 267, 74], "900 K": [686, 495, 297, 98]}, "seebeck_coefficient_by_axis_microvolt_per_K": {"a": {"300 K": [624, 426, 229, 54], "600 K": [683, 485, 287, 95], "900 K": [714, 517, 318, 121]}, "c": {"300 K": [619, 421, 228, 66], "600 K": [694, 496, 298, 112], "900 K": [724, 536, 338, 146]}}, "conductivity_over_relaxation_time_1e18_per_ohm_m_s": {"300 K": [0.06, 0.6, 5.9, 50], "600 K": [0.053, 0.53, 5.2, 45], "900 K": [0.046, 0.46, 4.5, 39]}, "conductivity_over_relaxation_time_by_axis_1e18_per_ohm_m_s": {"a": {"300 K": [0.082, 0.82, 8.1, 68], "600 K": [0.073, 0.73, 7.2, 61], "900 K": [0.063, 0.63, 6.2, 53]}, "c": {"300 K": [0.015, 0.15, 1.4, 13], "600 K": [0.014, 0.14, 1.3, 13], "900 K": [0.013, 0.13, 1.2, 12]}}, "undoped_seebeck_coefficient_microvolt_per_K": {"900 K": -214}, "undoped_seebeck_coefficient_with_scattering_by_density_of_states_microvolt_per_K": {"900 K": -614}, "undoped_seebeck_coefficient_by_axis_microvolt_per_K": {"a": {"900 K": 26}, "c": {"900 K": -742}}, "undoped_conductivity_over_relaxation_time_1e18_per_ohm_m_s": {"900 K": 0.0031}, "undoped_conductivity_over_relaxation_time_by_axis_1e18_per_ohm_m_s": {"a": {"900 K": 0.0032}, "c": {"900 K": 0.0029}}, "undoped_carriers_of_each_sign_per_cm3": {"900 K": 2.5e+16}, "fermi_level_below_the_valence_band_top_eV": {"300 K": [-0.13, -0.07, 0.0, 0.13], "600 K": [-0.3, -0.18, -0.06, 0.12], "900 K": [-0.5, -0.32, -0.13, 0.09]}, "conductivity_mass_in_electron_masses": {"300 K": [0.47, 0.47, 0.48, 0.57], "600 K": [0.53, 0.53, 0.54, 0.62], "900 K": [0.61, 0.61, 0.62, 0.72]}, "seebeck_mass_in_electron_masses": {"300 K": [2.7, 2.7, 2.6, 1.9], "600 K": [2.2, 2.2, 2.1, 1.7], "900 K": [1.9, 1.9, 1.8, 1.6]}, "highest_power_factor_over_relaxation_time_1e10_W_per_m_K2_s": {"300 K": 33, "600 K": 58, "900 K": 71}, "doping_at_that_power_factor_per_cm3": {"300 K": 2e+20, "600 K": 4e+20, "900 K": 5e+20}, "seebeck_coefficient_at_that_power_factor_microvolt_per_K": {"300 K": 170, "600 K": 177, "900 K": 185}, "gap_of_these_bands_eV": 1.44}, "ground_state": {"method": "r²SCAN+rVV10", "program": "dft", "energy_above_hull_meV_per_atom": 0, "magnetic_order": "none"}, "notes_on_the_results": {"notes": ["The bands are r²SCAN's, corrected by a fit to HSE06's own levels at 36 k-points. Near the edges the fit misses a point that is left out of it by about 7 meV, on average.", "The bands have a gap of 1.44 eV, against a gap of 1.14 eV in r²SCAN with spin–orbit coupling.", "Within 0.3 eV of their top, the valence bands have maxima at a point near k = (0.33, 0.21, 0.13) (8 valleys), at the zone-boundary point k = (0.5, 0.5, 0) (2 valleys, 0.01 eV lower) and at a point near k = (0.21, 0.18, 0) (4 valleys, 0.24 eV lower). Here k is in the reciprocal axes of the conventional cell. Valleys with a barrier of under 15 meV between them count as one.", "The undoped values hang on the gap, and the coefficient above all on the assumption that electrons and holes have the same relaxation time. At 900 K they hold only for a perfect crystal, since a real one's defects can outnumber so few carriers. At 300 and 600 K the gap is too wide for the sums to give them.", "The remaining notes are on the crystal's structure and ground state.", "Only estimates put some other structures of this formula higher, so one may still be lower. They rest on stored DFT results in the DFT code's r²SCAN, shifted by a fit to the scale of the DFT code's r²SCAN+rVV10. Only the shift depends on structures that a learned potential relaxed."]}, "run_times": {"this_property": ["r²SCAN single point, 2 runs (7 atoms): 5 s (45 k-points) and 14 s (192 k-points) on 4 vCPUs.", "r²SCAN single point with band energies, 2 runs (7 atoms, 45 k-points): 9 s (bands at 30 k-points) and 15 s (bands at 43 k-points) on 4 vCPUs (Intel Xeon).", "r²SCAN+SOC single point with band energies, 6 runs (7 atoms, 45 k-points): from 16 s (bands at 32 k-points) to 71 s (bands at 132 k-points) on 16 vCPUs (AMD EPYC), summing to 4.0 min.", "r²SCAN+SOC single point with band energies, 2 runs (7 atoms, 45 k-points): 18 s (bands at 4 k-points) and 37 s (bands at 6 k-points) on 4 vCPUs (AMD EPYC).", "Gaussian-process model of a hybrid's correction to the bands, 3 runs: 1 to 2 s each on 4 vCPUs (AMD EPYC), summing to 5 s.", "HSE06+SOC single point with band energies, 2 runs (7 atoms, 3×3×3 k-mesh, light settings): 4.1 min (bands at 12 k-points) and 7.3 min (bands at 18 k-points) on 16 vCPUs (AMD EPYC).", "BoltzTraP2, band interpolation and Boltzmann transport (7 atoms, 8 bands, 488 irreducible k-points): 19 s on 4 vCPUs (AMD EPYC).", "BoltzTraP2, band interpolation and search for valleys (7 atoms, 8 bands, 488 irreducible k-points): 16 s on 4 vCPUs (AMD EPYC).", "Together these used 4.2 vCPU-hours."]}}